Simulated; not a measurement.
{"formula": "TiW3", "space_group": "Fm-3m", "property": "electron–phonon coupling and superconductivity", "method": {"name": "Harmonic phonons and their coupling to the electrons by linear response in r²SCAN, without spin–orbit coupling, and then the isotropic Eliashberg equations, with an assumed μ* of 0.13, the conventional value (arXiv:cond-mat/9604124), which we take at the phonons' root mean square energy", "program": "dft", "known_error": "In our tests on 39 superconductors it gave 0.3 to 5.5 times the measured transition temperature, and typically 1.3 times, on 20 its λ was typically 1.5 times the value inferred from experiment, and a few metals that hardly superconduct, or don't, got transitions of up to 12 K."}, "notes": ["The mesh of phonons stands for a supercell 13 Å wide. The electrons' smearing of 0.4 eV, with which the phonons were calculated, can hide a weak charge-density wave.", "Spin–orbit coupling is left out, which may matter with W.", "A transition temperature of zero means that none was found down to 0.1 K.", "Our own script gets the gap at 0 K, which is Δ and not 2Δ, from the isotropic transition by Mitrović's fit, the coherence length from that gap, and the penetration depth from λ and the plasma energy, as means over directions for a crystal without defects."], "caution": "Some of these results are doubtful; see the notes after them.", "structure": {"cell": {"a": 6.32}, "sites": [["Ti", "4a", 0, 0, 0], ["W", "4b", 0.5, 0.5, 0.5], ["W", "8c", 0.25, 0.25, 0.25]], "relaxed_in": "r²SCAN", "starting_structure": "an ordered model of a disordered alloy, made by putting other elements into a structure from the Materials Project or the Crystallography Open Database and relaxing it with the learned potential PET-OMat"}, "values": {"electron_phonon_coupling_lambda": 0.37, "lambda_by_the_element_that_moves": {"Ti": 0.08, "W": 0.29}, "three_lowest_branches_share_of_lambda_percent": 34, "most_strongly_coupled_share_of_the_zone_that_gives_half_of_lambda_percent": 39, "superconducting_temperature_K": 0.17, "superconducting_temperature_at_other_mu_star_K": {"0.10": 0.47, "0.16": 0}, "superconducting_temperature_anisotropic_K": 0.19, "superconducting_temperature_by_mcmillans_formula_K": 0.2, "superconducting_temperature_by_allen_and_dynes_formula_K": 0.2, "superconducting_gap_meV": 0.025, "london_penetration_depth_nm": 31, "coherence_length_nm": 4000, "sommerfeld_coefficient_with_phonon_enhancement_mJ_per_K2_per_mol_of_formula_units": 10, "states_of_both_spins_at_fermi_level_per_eV_per_atom": 0.78, "plasma_energy_eV": 7.4, "root_mean_square_fermi_speed_1e6_m_per_s": 0.65, "coupling_weighted_logarithmic_mean_phonon_energy_meV": 18, "coupling_weighted_root_mean_square_phonon_energy_meV": 22, "lambda_times_mean_square_phonon_energy_meV2": 180, "phonon_energy_below_which_half_of_lambda_lies_meV": 19, "highest_phonon_energy_meV": 38}, "ground_state": {"method": "r²SCAN", "program": "dft", "energy_above_hull_meV_per_atom": 35, "magnetic_order": "none"}, "notes_on_the_results": {"notes": ["The anisotropic transition temperature is from equations that let the gap vary over the Fermi surface, and follow the density of states away from the Fermi level. At a quarter of that temperature, the middle 90% of the states at the Fermi level have gaps of 0.022 to 0.033 meV, a spread of 39% of their mean. With a transition under 1 K, that spread is unsure, and isn't among the values.", "With an eighth of the points on the mesh for the Fermi surface, λ comes out 5% higher, and the transition within 0.1 K. The full mesh's density of states is within 3% of the converged one. The phonons' own mesh wasn't refined. The phonons were calculated directly at none of the wavevectors that would double the primitive cell, so an instability there could be missed.", "The remaining notes are on the crystal's structure and ground state.", "Another structure of this formula, one built by analogy with a form of TiMo₃, in space group Immm, lies 12 meV per atom below the crystal."]}, "run_times": {"this_property": ["r²SCAN single point (4 atoms, 5×5×5 k-mesh): 5 s on 4 vCPUs (AMD EPYC).", "r²SCAN relaxation, 2 runs (4 atoms, 4 steps): 6 s (9×9×9 k-mesh) and 9 s (15×15×15 k-mesh) on 4 vCPUs (AMD EPYC).", "r²SCAN DFPT electron–phonon coupling with its ground state, Boltzmann resistivity and Eliashberg equations (4 atoms, 9×9×9 k-mesh, 3×3×3 q-mesh, 22×22×22 fine k- and q-mesh): 12 min on 16 vCPUs (AMD EPYC).", "Together these used 3.1 vCPU-hours."]}}